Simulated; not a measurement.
{"formula": "KTl2YCl6", "space_group": "P2_1/c", "property": "band gap", "method": {"name": "HSE06, without phonons or spin–orbit coupling, but for the values that name the coupling", "program": "dft", "known_error": "In our tests on ten halides of Tl or Pb, HSE06 without spin–orbit coupling missed the measured gap by 0.3 eV on average, either way."}, "notes": ["The change that spin–orbit coupling makes to the gap is from HSE06 made self-consistent with it.", "In our tests on five halides of Tl or Pb, HSE06's gap with the coupling was 0.4 to 1.0 eV narrower than the measured one.", "Coordinates of k are in the reciprocal axes of the conventional cell."], "values": {"band_gap_eV": 5.29, "gap_type": "direct", "valence_top_at": "Γ", "conduction_bottom_at": "Γ", "least_direct_gap_eV": 5.29, "band_gap_with_spin_orbit_eV": 4.94, "least_direct_gap_with_spin_orbit_eV": 4.94}, "structure": {"cell": {"a": 7.132, "b": 8.07, "c": 12.377, "beta": 121.6}, "sites": [["K", "2a", 0, 0, 0], ["Tl", "4e", 0.2072, 0.0843, 0.7439], ["Y", "2d", 0.5, 0, 0.5], ["Cl", "4e", 0.1463, 0.1639, 0.4558], ["Cl", "4e", 0.277, 0.7194, 0.4331], ["Cl", "4e", 0.3946, 0.0508, 0.2644]], "relaxed_in": "r²SCAN+rVV10", "starting_structure": "a calculated one from the Alexandria database"}, "ground_state": {"method": "r²SCAN+rVV10", "program": "dft", "energy_above_hull_meV_per_atom": 24, "band_gap_eV": 4.69, "band_gap_with_spin_orbit_eV": 4.31, "magnetic_order": "none"}, "notes_on_the_results": {"notes": ["The valence bands are as high at the zone-boundary point k = (0.5, 0, 0), to within 0.01 eV."]}, "run_times": {"this_property": ["HSE06 single point with band energies, 2 runs (20 atoms): 20 s (8 k-points, bands at 1 k-point) and 44 s (12 k-points, bands at 9 k-points) on 16 vCPUs (Intel Xeon).", "HSE06+SOC single point with band energies (20 atoms, 8 k-points, bands at 1 k-point): 1.9 min on 32 vCPUs (Intel Xeon).", "Together these used 78 vCPU-minutes."]}}